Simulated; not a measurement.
{"formula": "CoNiIr", "space_group": "Imm2", "property": "orbital make-up of the electronic states", "method": {"name": "r²SCAN, with Löwdin's projections of the states", "program": "our DFT code", "known_error": "In our tests on 61 crystals, our DFT code and VASP agreed within 0.05 eV on a centre and 1 point on a share nine times in ten, but another choice of orbitals often changes a share by 10 to 60% of itself, and typically moves a centre by 0.1 eV, or by 0.3 for an early metal's d and 0.7 for a metal's p."}, "notes": ["Our DFT code projects the states on free atoms' orbitals, made orthogonal by Löwdin's method, and our own script averages over energy, so counts and shares are approximate.", "A shell's centre is the mean energy of the middle 80% of its filled states, over all its element's atoms, and its marks are the means around their 10% and 90% points. Its count includes its share of the bonds, so a formally empty shell has one too.", "Energies are from the Fermi level, and states are counted down to −12 eV. A shell may have gaps between its marks, so its centre is a mean and needn't be a level. Weight in a distant band can pull a mark far out, and the centre too.", "Densities of states are of both spins, and are converged to about 5%, except beside narrow peaks and in dips. Those at the Fermi level are averaged over about 0.1 eV, so beside a steep edge they take in its tail.", "The rest of the states lies in shells that aren't named, such as most elements' outer s, or in no orbital, as between the atoms. Most metals' empty p shells aren't projected on, so their neighbours' counts and shares take in part of that weight.", "These states are calculated without spin–orbit coupling, which would split Ir 5d.", "The remaining notes are on the crystal's structure and ground state.", "r²SCAN puts the magnetic metals Cr, Fe and Co too low in energy beside many of their compounds, so one that has been made can seem unstable, most of all where that element is among its competing phases.", "The magnetic orders were compared without spin–orbit coupling, which is strong on Ir, and can change which is lowest.", "r²SCAN can give a metal moments that are too large, or that the real one lacks, and can choose the wrong order."], "values": {"filled_shells": {"Co 3d": {"electrons_per_atom": 7.7, "centre_eV": -2.84, "lower_mark_eV": -5.1, "upper_mark_eV": -0.6}, "Ni 3d": {"electrons_per_atom": 8.8, "centre_eV": -2.17, "lower_mark_eV": -4.4, "upper_mark_eV": -0.6}, "Ir 5d": {"electrons_per_atom": 8.0, "centre_eV": -3.49, "lower_mark_eV": -5.9, "upper_mark_eV": -0.6}}, "states_at_the_fermi_level_per_eV_per_atom": 0.99, "mean_states_per_eV_per_atom_in_ranges_from_the_fermi_level": {"−1.5 to 0 eV": 1.49, "−0.3 to 0 eV": 1.24, "0 to 0.3 eV": 0.88, "0 to 1.5 eV": 0.94}, "shares_at_the_fermi_level_percent": {"Co 3d": 32, "Ni 3d": 32, "Ir 5d": 30, "the rest": 6}, "states_at_the_fermi_level_per_eV_per_atom_of_its_element": {"Co 3d": 0.94, "Ni 3d": 0.93, "Ir 5d": 0.9}}, "structure": {"cell": {"a": 2.596, "b": 3.648, "c": 7.671}, "sites": [["Co", "2a", 0, 0, 0], ["Ni", "2a", 0, 0, 0.335], ["Ir", "2a", 0, 0, 0.6669]], "relaxed_in": "r²SCAN", "starting_structure": "a calculated one from the Alexandria database"}, "ground_state": {"method": "r²SCAN", "program": "our DFT code", "energy_above_hull_meV_per_atom": 63, "magnetic_order": "ferromagnetic"}, "notes_on_the_results": {"notes": ["Within 1.5 eV of the Fermi level the density of states, per eV and atom and averaged over about 0.1 eV, is highest (1.77) at −1.45 eV. Within 1.5 eV of the Fermi level it is lowest (0.63) at the upper end of that range."]}, "run_times": {"this_property": ["Our DFT code, r²SCAN single point with density of states (3 atoms, 14×14×14 k-mesh, 27×27×27 k-mesh for the density of states, spin-polarised): 37 s on 16 vCPUs (AMD EPYC)."]}}